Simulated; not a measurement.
{"material": "amorphous SiO₂/largely crystalline HfO₂ with an oxide layer of 75% La and 25% Sm", "family": "dipole layers between amorphous silica and largely crystalline hafnia", "design": {"dopant": "La", "codopant": "Sm", "share": 25}, "added_cations_1e14_per_cm2": {"La": 5.44, "Sm": 1.81}, "method": "Learned potentials made this structure. NEP89 quenched the two films, and PET-MAD relaxed them, and then, with every mass set to 25 u, melted the middle of the stack at 5000 K, held it at 3200 K for 4.5 ps, cooled it to 1400 K in 9 ps and then to 100 K, and relaxed it. r²SCAN in our DFT code at 500 eV (PAW, Γ point, dipole correction) then relaxed it for up to 12 steps, towards 0.12 eV/Å. Atoms tagged 0 stayed where the potentials put them, and those tagged 2 moved as one body. The undoped stacks' and crystalline oxides' values were calculated beforehand in our DFT code, with the same PAW files. A threshold shift is the vacuum step of a blank, which is the same stack with a layer of HfO₂, less this stack's. The learned potential is poor for open 4f shells, so it melted Y in place of Sm, and only the DFT relaxation tells the two apart. There Sm is trivalent, with its 4f electrons held in the core, so their levels are left out of the gap.", "check_against_measurements": "This method missed its check: for six elements, differences between mean shifts were 0.32 V off, where 0.25 was allowed and predicting no change gives 0.44. That supports a large change's direction, and not its size. The other quantities are unchecked. No measured shift was compared for Sm.", "limits": "There is no silicon channel, gate metal or fixed charge, and the layer was put at the interface by hand. The potentials have no explicit long-range electrostatics. PET-MAD's energies favour large dipoles more than r²SCAN's do, so it probably exaggerates differences between layers. The slab's free faces can set its gap. The melt's height is fixed by an assumed volume for each oxide, which the added thickness mostly repeats.", "note": "This is one small glass. Its step scatters from glass to glass by 0.6 to 1.2 V, depending on the layer, so only the mean of many is a prediction. A state's shares are as our DFT code divides it among the atoms, and another division would give other shares.", "caution": "Some of these results are doubtful; see the notes after them.", "zero_of_the_shifts": "The blank only adds HfO₂ to HfO₂, which should shift nothing, yet its vacuum step lies 0.26 ± 0.05 V from that of the stack with no layer, for an unknown cause. So the zero of these shifts is unsure by about that much, and those from the blank were mostly more negative than the measured ones.", "threshold_shift_of_all_cells_V": {"mean": -0.629, "standard_error": 0.072, "cells": 127, "mean_from_the_stack_with_no_layer": -0.373}, "r2SCAN": {"vacuum_step_hafnia_less_silica_eV": -1.127, "slab_gap_eV": 4.226, "highest_filled_state_shares": {"O": 0.95, "Si": 0.0, "Hf": 0.03, "La": 0.01, "Sm": 0.0}, "lowest_empty_state_shares": {"O": 0.43, "Si": 0.0, "Hf": 0.55, "La": 0.01, "Sm": 0.0}, "threshold_shift_V": -0.5, "largest_force_left_eV_per_angstrom": 0.092, "dopants": {"La": {"effective_coordination_number": 5.42, "oxygen_bond_angstrom": 2.444, "share_of_its_oxygens_on_Si": 0.36, "share_of_its_oxygens_on_Hf": 0.68}, "Sm": {"effective_coordination_number": 5.16, "oxygen_bond_angstrom": 2.308, "share_of_its_oxygens_on_Si": 0.09, "share_of_its_oxygens_on_Hf": 0.73}}, "Si_O_Si_bridges": 43, "oxygens_on_one_Si": 10, "O_O_bonds": 0}, "structure_from_the_learned_potentials": {"cell_angstrom": [10.5, 10.5, 30.0], "elements": "O O O Si O Si Si Si O O O O O O Si O Si Si O O O O O O Si O Si O O Si Si Si O Si O O O Si Si O O O O O O O O Si O O O Si O Si O O O O O O Si O Si O Si O Si O Si O Si O O O O O O O Hf O O O O O O Hf Hf Hf O Hf O Hf O O Hf O O O O O O O O O O Hf O O Hf O O O O Hf O Hf Hf O O O O Hf O Hf O O Hf O O O Hf Hf O O Hf Hf Hf Hf O Hf Hf O O Hf O O O La O La O La La O Sm La O O O Sm O O O La", "tags": "10100011111111100111100011000101010111110011101110101110000000100111000011211211212212221111122212121121122211221111222221211221111121222221222111111111111111111111", "positions_angstrom": [[3.879, 8.467, 10.963], [4.009, 0.845, 5.984], [4.0, 0.69, 12.989], [4.506, 9.771, 6.099], [3.148, 3.468, 6.452], [2.521, 4.906, 7.048], [3.279, 4.757, 9.998], [9.199, 2.947, 9.476], [7.14, 9.943, 12.241], [9.416, 8.79, 10.691], [10.215, 3.827, 12.351], [1.859, 7.364, 12.422], [1.869, 4.366, 10.7], [9.688, 10.491, 12.953], [2.764, 0.83, 11.975], [4.399, 2.02, 8.344], [7.486, 9.611, 6.29], [4.493, 2.061, 9.951], [5.865, 1.701, 10.8], [3.709, 7.391, 14.274], [8.318, 0.622, 10.598], [7.993, 0.663, 6.149], [10.472, 0.589, 6.534], [8.596, 8.468, 5.876], [6.747, 0.357, 10.888], [6.06, 7.07, 11.686], [9.773, 7.464, 6.432], [3.448, 8.718, 5.388], [9.188, 4.302, 8.562], [2.208, 4.116, 15.125], [3.411, 1.947, 7.047], [6.465, 6.008, 12.886], [0.634, 7.739, 5.543], [0.906, 3.233, 11.382], [2.069, 1.305, 7.705], [1.929, 9.938, 11.851], [1.352, 8.043, 10.011], [8.879, 10.012, 11.696], [2.16, 6.895, 13.939], [8.217, 3.355, 10.7], [2.666, 6.396, 6.34], [0.243, 10.16, 8.929], [1.168, 7.502, 15.009], [4.318, 3.591, 10.378], [7.867, 5.278, 12.49], [9.349, 5.873, 6.359], [5.895, 9.859, 9.975], [2.256, 8.444, 11.305], [1.709, 2.097, 12.263], [8.902, 1.745, 8.428], [3.297, 1.131, 10.465], [9.834, 4.478, 7.073], [3.902, 6.036, 10.692], [8.547, 3.802, 12.239], [0.148, 2.574, 10.112], [1.863, 9.152, 7.228], [10.144, 7.732, 8.009], [6.03, 9.548, 5.518], [9.42, 3.087, 6.268], [0.948, 4.583, 7.222], [9.185, 1.55, 6.827], [3.348, 5.159, 8.405], [4.916, 7.251, 10.549], [7.209, 9.273, 7.853], [2.166, 7.961, 6.114], [7.994, 2.771, 13.342], [10.464, 8.628, 9.395], [5.297, 4.952, 13.278], [1.078, 0.036, 7.589], [4.611, 9.432, 7.697], [5.838, 8.989, 8.651], [5.655, 7.423, 9.04], [5.89, 4.33, 15.774], [3.346, 2.961, 14.937], [1.68, 4.282, 24.56], [2.676, 4.36, 20.41], [8.403, 10.432, 17.702], [4.119, 0.773, 24.61], [9.594, 0.153, 19.264], [5.211, 7.103, 16.842], [1.715, 2.535, 22.603], [5.475, 4.142, 21.008], [1.679, 0.782, 24.556], [6.932, 7.776, 24.56], [7.042, 2.478, 19.362], [5.556, 4.276, 23.086], [0.308, 4.279, 23.084], [8.225, 6.025, 24.184], [8.332, 0.678, 20.757], [8.597, 2.817, 20.705], [6.058, 9.288, 18.611], [2.506, 6.502, 20.646], [5.996, 7.787, 20.971], [4.122, 4.275, 24.61], [5.556, 0.774, 23.088], [9.369, 0.778, 24.612], [1.684, 6.234, 18.867], [1.717, 9.527, 22.602], [3.151, 9.15, 17.329], [9.372, 4.277, 24.61], [0.533, 0.811, 21.003], [0.793, 7.691, 20.99], [9.688, 2.53, 22.794], [3.02, 1.24, 20.23], [7.228, 6.33, 18.615], [8.223, 9.525, 24.186], [9.693, 9.53, 22.796], [4.44, 2.525, 22.797], [4.422, 8.141, 18.399], [9.901, 2.245, 19.227], [6.966, 6.027, 22.601], [9.691, 6.027, 22.791], [3.298, 8.41, 20.203], [4.867, 5.944, 15.272], [8.619, 8.757, 19.783], [6.492, 0.544, 16.926], [8.222, 2.527, 24.187], [4.441, 9.524, 22.794], [6.968, 9.521, 22.603], [6.931, 4.279, 24.557], [1.681, 7.776, 24.554], [5.056, 2.283, 19.837], [1.717, 6.024, 22.598], [6.931, 9.616, 20.53], [8.082, 4.739, 20.346], [4.442, 6.025, 22.794], [0.305, 0.78, 23.087], [5.625, 0.66, 20.962], [2.111, 2.963, 18.299], [4.312, 6.257, 19.418], [2.077, 9.98, 20.52], [1.408, 2.703, 20.229], [9.373, 7.775, 24.607], [6.824, 9.39, 15.782], [0.308, 7.776, 23.082], [5.56, 7.774, 23.087], [2.972, 6.024, 24.182], [2.971, 2.526, 24.185], [4.121, 7.774, 24.611], [6.317, 5.844, 20.357], [2.973, 9.523, 24.184], [6.965, 2.525, 22.604], [6.928, 0.776, 24.557], [3.135, 4.696, 18.337], [9.745, 7.519, 17.5], [0.87, 0.248, 15.959], [7.468, 2.06, 16.111], [5.589, 2.652, 14.11], [2.184, 5.238, 13.925], [9.889, 1.59, 14.716], [0.903, 9.801, 18.911], [7.172, 3.952, 17.535], [2.911, 1.222, 16.647], [4.954, 1.25, 18.097], [7.708, 8.163, 17.383], [9.755, 6.561, 19.594], [0.026, 4.026, 20.991], [6.469, 6.926, 14.256], [5.028, 0.711, 15.469], [1.005, 8.678, 16.756], [0.821, 3.359, 15.438], [2.996, 5.09, 16.305], [4.943, 3.879, 18.41], [5.341, 9.272, 14.043]]}, "structure_after_r2SCAN": {"cell_angstrom": [10.5, 10.5, 30.0], "elements": "O O O Si O Si Si Si O O O O O O Si O Si Si O O O O O O Si O Si O O Si Si Si O Si O O O Si Si O O O O O O O O Si O O O Si O Si O O O O O O Si O Si O Si O Si O Si O Si O O O O O O O Hf O O O O O O Hf Hf Hf O Hf O Hf O O Hf O O O O O O O O O O Hf O O Hf O O O O Hf O Hf Hf O O O O Hf O Hf O O Hf O O O Hf Hf O O Hf Hf Hf Hf O Hf Hf O O Hf O O O La O La O La La O Sm La O O O Sm O O O La", "tags": "10100011111111100111100011000101010111110011101110101110000000100111000011211211212212221111122212121121122211221111222221211221111121222221222111111111111111111111", "positions_angstrom": [[3.93, 8.417, 10.946], [4.009, 0.845, 5.984], [4.028, 0.566, 12.924], [4.506, 9.771, 6.099], [3.148, 3.468, 6.452], [2.521, 4.906, 7.048], [3.337, 4.725, 9.988], [9.243, 2.94, 9.46], [7.193, 9.917, 12.196], [9.456, 8.732, 10.674], [10.323, 3.826, 12.283], [1.912, 7.209, 12.238], [1.921, 4.341, 10.658], [9.734, 10.423, 12.914], [2.797, 0.738, 11.914], [4.399, 2.02, 8.344], [7.486, 9.611, 6.29], [4.529, 2.013, 9.943], [5.919, 1.685, 10.795], [3.778, 7.219, 14.09], [8.381, 0.576, 10.556], [7.993, 0.663, 6.149], [10.472, 0.589, 6.534], [8.596, 8.468, 5.876], [6.81, 0.342, 10.851], [6.16, 7.071, 11.649], [9.773, 7.464, 6.432], [3.448, 8.718, 5.388], [9.188, 4.302, 8.562], [2.353, 3.952, 14.92], [3.411, 1.947, 7.047], [6.62, 5.967, 12.797], [0.634, 7.739, 5.543], [0.982, 3.19, 11.323], [2.069, 1.305, 7.705], [1.945, 9.852, 11.802], [1.418, 8.037, 9.902], [8.92, 9.961, 11.661], [2.255, 6.673, 13.719], [8.274, 3.314, 10.693], [2.666, 6.396, 6.34], [0.243, 10.16, 8.929], [1.207, 7.177, 14.78], [4.342, 3.535, 10.378], [8.043, 5.292, 12.412], [9.349, 5.873, 6.359], [5.912, 9.863, 9.967], [2.298, 8.378, 11.223], [1.766, 2.022, 12.172], [8.902, 1.745, 8.428], [3.363, 1.027, 10.415], [9.834, 4.478, 7.073], [4.012, 5.967, 10.699], [8.674, 3.792, 12.203], [0.207, 2.56, 10.046], [1.863, 9.152, 7.228], [10.144, 7.732, 8.009], [6.03, 9.548, 5.518], [9.42, 3.087, 6.268], [0.948, 4.583, 7.222], [9.185, 1.55, 6.827], [3.348, 5.159, 8.405], [4.976, 7.211, 10.545], [7.209, 9.273, 7.853], [2.166, 7.961, 6.114], [8.124, 2.758, 13.293], [10.493, 8.618, 9.376], [5.468, 4.876, 13.127], [1.078, 0.036, 7.589], [4.611, 9.432, 7.697], [5.838, 8.989, 8.651], [5.655, 7.423, 9.04], [5.991, 4.19, 15.616], [3.511, 2.828, 14.755], [1.814, 4.064, 24.311], [2.788, 4.164, 20.17], [8.611, 10.226, 17.41], [4.253, 0.555, 24.361], [9.737, -0.081, 19.022], [5.347, 6.974, 16.624], [1.849, 2.317, 22.355], [5.601, 3.915, 20.77], [1.813, 0.564, 24.308], [7.066, 7.558, 24.312], [7.168, 2.222, 19.103], [5.69, 4.058, 22.838], [0.442, 4.06, 22.836], [8.359, 5.807, 23.936], [8.464, 0.458, 20.512], [8.72, 2.585, 20.457], [6.22, 9.137, 18.357], [2.622, 6.311, 20.401], [6.118, 7.578, 20.712], [4.256, 4.057, 24.362], [5.69, 0.556, 22.839], [9.503, 0.56, 24.364], [1.809, 6.031, 18.628], [1.851, 9.308, 22.354], [3.346, 8.988, 17.108], [9.506, 4.059, 24.361], [0.663, 0.595, 20.764], [0.916, 7.476, 20.747], [9.822, 2.311, 22.546], [3.147, 1.052, 20.008], [7.3, 6.111, 18.378], [8.357, 9.306, 23.937], [9.827, 9.312, 22.548], [4.574, 2.306, 22.548], [4.584, 7.978, 18.197], [10.037, 2.017, 18.992], [7.1, 5.809, 22.352], [9.825, 5.809, 22.542], [3.431, 8.219, 19.973], [4.959, 5.783, 15.089], [8.759, 8.551, 19.528], [6.645, 0.379, 16.748], [8.356, 2.308, 23.939], [4.575, 9.306, 22.546], [7.102, 9.303, 22.355], [7.065, 4.061, 24.308], [1.815, 7.557, 24.305], [5.176, 2.059, 19.616], [1.851, 5.805, 22.349], [7.075, 9.399, 20.287], [8.182, 4.495, 20.053], [4.576, 5.806, 22.546], [0.439, 0.562, 22.838], [5.759, 0.434, 20.722], [2.232, 2.772, 18.058], [4.431, 6.056, 19.182], [2.217, 9.787, 20.292], [1.537, 2.502, 19.98], [9.507, 7.557, 24.358], [6.957, 9.311, 15.505], [0.442, 7.558, 22.833], [5.694, 7.556, 22.839], [3.106, 5.806, 23.934], [3.105, 2.308, 23.937], [4.255, 7.556, 24.362], [6.399, 5.627, 20.109], [3.107, 9.305, 23.936], [7.099, 2.307, 22.356], [7.062, 0.557, 24.308], [3.258, 4.495, 18.118], [9.884, 7.199, 17.281], [1.018, 0.077, 15.763], [7.64, 1.899, 15.942], [5.751, 2.516, 13.948], [2.355, 5.023, 13.676], [9.924, 1.438, 14.729], [1.057, 9.596, 18.692], [7.307, 3.792, 17.37], [3.061, 1.052, 16.406], [5.057, 1.044, 17.894], [7.811, 7.891, 17.019], [9.869, 6.311, 19.357], [0.144, 3.816, 20.744], [6.612, 6.833, 14.19], [5.19, 0.601, 15.299], [1.152, 8.433, 16.539], [0.98, 3.198, 15.257], [3.11, 4.955, 16.092], [5.058, 3.678, 18.212], [5.396, 9.14, 13.883]]}, "notes_on_the_results": {"known_limit": "Where our DFT code holds a lanthanide's 4f shell in the core, it uses pslibrary's PAW files with an added f projector. That projector was set by agreement with VASP, so a repeat in VASP isn't wholly independent. "}, "run_times": ["melt and quench of 2 cells with the learned potential PET-MAD, 64 runs (164 atoms): 2,258 to 6,462 s each on 4 vCPUs (AMD EPYC, Intel Xeon).", "r²SCAN relaxation in our DFT code, 128 runs (164 atoms): 135 to 974 s each on 16 vCPUs (AMD EPYC, Intel Xeon).", "HSE06 single point in our DFT code, 4 runs (164 atoms): 419 to 680 s each on 16 vCPUs (AMD EPYC, Intel Xeon)."]}